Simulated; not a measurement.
{"formula": "AgHg2GaS4", "space_group": "I-42m", "property": "spin–orbit splittings at the band edges", "method": {"name": "r²SCAN with spin–orbit coupling", "program": "dft", "known_error": "In our tests on 11 semiconductors with no atom heavier than tellurium, r²SCAN's split-off energies were typically 5% under the measured ones (in Carrier and Wei, arXiv:cond-mat/0403409), while its gaps are usually too narrow, and its spin splittings have had only one test against measurement (Sakano et al., arXiv:1205.3005)."}, "notes": ["The bands, and so the gap, were made self-consistent with spin–orbit coupling, with no atom moved.", "Coordinates of k are in the reciprocal axes of the conventional cell.", "The remaining notes are on the crystal's structure and ground state.", "r²SCAN puts Cu's and Ag's filled d levels too high, so such a compound's gap is typically 0.6 to 1.1 eV too narrow, and can close."], "caution": "Some of these results are doubtful; see the notes after them.", "structure": {"cell": {"a": 5.842, "c": 11.123}, "sites": [["Ag", "2a", 0, 0, 0], ["Hg", "4d", 0, 0.5, 0.25], ["Ga", "2b", 0, 0, 0.5], ["S", "8i", 0.2304, 0.2304, 0.3856]], "relaxed_in": "r²SCAN", "starting_structure": "a calculated one, made by putting other elements into a structure from the Materials Project or the Crystallography Open Database and relaxing it with the learned potential PET-OMat"}, "values": {"r²SCAN_gap_without_the_coupling_eV": 0.54, "r²SCAN_gap_with_the_coupling_eV": 0.51, "valence_top_at": "near k = (0.07, 0, 0)", "conduction_bottom_at": "Γ", "valence_spin_splitting_meV": 41, "valence_spin_splitting_coefficient_α_eV_Å": 0.33, "conduction_spin_splitting_meV": 0, "conduction_spin_splitting_coefficient_α_eV_Å": 0.14}, "ground_state": {"method": "r²SCAN", "program": "dft", "energy_above_hull_meV_per_atom": 18, "magnetic_order": "none"}, "notes_on_the_results": {"notes": ["r²SCAN's gap with the coupling, 0.51 eV, is well under HSE06's with spin–orbit coupling, 1.18, which can make the spin splittings many times too large.", "Without the coupling, the valence edge at Γ has three levels within 135 meV. With it, the second pair of levels there lies 126 meV lower than the first, and the third 161 meV lower. The closest fit to one threefold level has a split-off energy of 60 meV. That doesn't count as a value, since unrelated levels can fit an energy so far under their spread by chance.", "Without the coupling, the conduction edge isn't a threefold level that lies clear of the other bands, so it gets no split-off energy.", "Spins at the valence edge: the band's two branches lie 41 meV apart. The edge lies 0.078 Å⁻¹ from Γ, where time reversal makes them meet, and 12 meV higher than the band there. Near Γ they part by 2αk, with a linear coefficient α of 0.33 eV Å across [0 0 1] and next to nothing along it. The spins turn the opposite way to k as k goes round the point, in Dresselhaus's pattern. Their component along any one axis makes up at most 50% of their squared length, with each direction of k weighted by its splitting squared.", "Spins at the conduction edge: the band's two branches lie within 1 meV of each other. Near Γ they part by 2αk, with a linear coefficient α of 0.14 eV Å across [0 0 1] and next to nothing along it. The spins turn the opposite way to k as k goes round the point, in Dresselhaus's pattern. Their component along any one axis makes up at most 50% of their squared length, with each direction of k weighted by its splitting squared."]}, "run_times": {"this_property": ["r²SCAN+SOC single point with band energies (8 atoms, 75 k-points, with a search for the band edges): 48 s on 16 vCPUs (AMD EPYC)."]}}